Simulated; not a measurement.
{"formula": "Co2MnSi", "space_group": "Fm-3m", "property": "relaxed structure and formation energy", "method": {"name": "r²SCAN", "program": "dft", "known_error": "On magnetic metals in our tests, it missed measured formation enthalpies by 0.08 eV per atom and volumes by 2% on average."}, "notes": ["A learned potential took the relaxation's first steps, and DFT finished it. No distortion of lower symmetry was looked for, except any that an order of spins or orbitals brings, so the crystal may be unstable against one.", "The hull is built from a list of measured and predicted phases of these elements, in the same method. Most of those were relaxed by a learned potential and then loosely by DFT, which in a few left the potential's cell as it was.", "In our tests the cohesive energies of 22 transition metals missed by 0.4 eV per atom on average, and a compound carries its elements' errors in proportion.", "The states at the Fermi level are averaged over about 0.1 eV.", "Our list of phases has no other structure of this formula, so none was compared.", "r²SCAN puts the magnetic metals Cr, Fe and Co too low in energy beside many of their compounds, so one that has been made can seem unstable, most of all where that element is among its competing phases. In our tests, the formation energies of CoSb, Co₂P, Zr₂Co, HfCo₂, FeGe, FeSi and Cr₃Si lay about 0.1 to 0.2 eV per atom above measured ones, but those of Pt's alloys with Cr or Fe (CrPt₃, FePt, FePt₃ and Fe₃Pt) lay about as far below.", "r²SCAN can give a metal moments that are too large, or that the real one lacks, and can choose the wrong order."], "structure": {"cell": {"a": 5.584}, "sites": [["Co", "8c", 0.25, 0.25, 0.25], ["Mn", "4a", 0, 0, 0], ["Si", "4b", 0.5, 0.5, 0.5]], "relaxed_in": "r²SCAN", "before_relaxation": {"source": "a calculated one from the Materials Project", "space_group": "Fm-3m", "cell": {"a": 5.585}, "sites": [["Co", "8c", 0.25, 0.25, 0.25], ["Mn", "4a", 0, 0, 0], ["Si", "4b", 0.5, 0.5, 0.5]]}}, "values": {"formation_energy_eV_per_atom": -0.49, "energy_above_hull_meV_per_atom": 0, "cohesive_energy_eV_per_atom": 4.83, "band_gap_eV": 0.0, "states_at_fermi_level_per_eV_per_atom": 0.28, "unenhanced_sommerfeld_coefficient_mJ_per_K2_per_mol_of_atoms": 0.65, "density_g_per_cm3": 7.66, "volume_Å3_per_atom": 10.88, "magnetic_order": "ferromagnetic", "kind_of_order_is_decided_in_this_method": true, "net_moment_μB_per_formula_unit": 5.0, "dimensions_of_bonding": 3, "is_polar": false, "nearest_neighbours_Å": {"Co–Mn": 2.42, "Co–Si": 2.42}, "neighbours": {"Co": "4 Mn at 2.42 Å, 4 Si at 2.42 Å and 6 Co at 2.79 Å", "Mn": "8 Co at 2.42 Å and 6 Si at 2.79 Å", "Si": "8 Co at 2.42 Å and 6 Mn at 2.79 Å"}, "shortest_distances_of_other_pairs_Å": {"Mn–Mn": 3.95, "Si–Si": 3.95}, "lowest_mixture_of_other_formulas": [{"formula": "Mn2Co3Si", "space_group": "Cmmm", "share_of_atoms": 0.75, "formation_energy_eV_per_atom": -0.332, "structure_is_from": "Alexandria"}, {"formula": "CoSi", "space_group": "P2_13", "share_of_atoms": 0.25, "formation_energy_eV_per_atom": -0.479, "structure_is_from": "the Materials Project"}], "energy_above_that_mixture_meV_per_atom": -122}, "measured": ["The measured enthalpy of formation is −0.439 eV per atom, at 298 K, by direct synthesis calorimetry, taken here to be of the form with space group Fm-3m (Yin et al., 2013).", "The measured magnetic order is ferromagnetic, at 4 K, by neutron diffraction, on a powder (Ahmed et al., arXiv:1808.05743, 2018).", "The measured net moment is 4.97 μB per formula unit, at 5 K, by SQUID magnetometry, on a polycrystal (Balke et al., arXiv:cond-mat/0606108, 2006).", "The measured Curie temperature is 985 K (quoted by Singh et al., arXiv:cond-mat/0311316, 2003).", "The measured spin-wave stiffness is 466 meV Å², from 5 to 400 K, from magnetisation by Bloch's law, on a single crystal (Ritchie et al., Physical Review B, 2003).", "Another published value of the spin-wave stiffness is 575 meV Å², at room temperature, by Brillouin light scattering, on epitaxial films (Hamrle et al., arXiv:0810.0834, 2008).", "The measured hardness is 7.91 GPa, a Vickers hardness, under 9.8 N, by indentation, on a polycrystal (Ouardi et al., Physical Review B, 2011).", "A measured enthalpy of formation is usually for about 298 K, and from the elements in their standard states. It includes zero-point motion and the heat that the compound and its elements take up from 0 K, which a calculated formation energy leaves out.", "A real order can be non-collinear, or repeat over a longer distance than any of the few arrangements that are calculated.", "A measured moment includes the orbital part, which a calculation without spin–orbit coupling leaves out.", "Measured: band gap 0 eV (full-Heusler, metallic, no gap).", "Measured: formation enthalpy -169.6 kJ/mol (powder, 298 K, high-temperature direct synthesis calorimetry).", "Measured: formation enthalpy -169 kJ/mol (at 298 K, by direct synthesis calorimetry).", "Measured: net moment 1.24 μB/atom (at 5 K, by SQUID magnetometry, on a polycrystal).", "Measured: saturation moment per atom 1.275 μB (L2_1 full Heusler).", "Measured: saturation moment per atom 1.25 μB (Heusler L2_1, low temperature magnetometry).", "Measured: volume 11.09 Å³/atom (diffraction)."], "notes_on_the_results": {"notes": ["The formation energy is relative to ferromagnetic fcc Co (lower in r²SCAN than its usual form), antiferromagnetic δ-Mn (lower in r²SCAN than its usual form) and diamond Si.", "The relaxed crystal is itself among the listed phases, one from the Materials Project, and the Materials Project or the COD lists a sample in its space group."]}, "run_times": {"relaxation_and_ground_state": ["r²SCAN single point, 8 runs (spin-polarised): from 3 s (4 atoms, 1,024 k-points, light settings) to 98 s (8 atoms, 512 k-points, light settings) on 4 vCPUs, summing to 3.4 min.", "r²SCAN single point, 3 runs (spin-polarised): from 8 s (8 atoms, 1,323 k-points) to 21 s (16 atoms, 256 k-points, light settings) on 16 vCPUs (AMD EPYC), summing to 38 s.", "r²SCAN relaxation (4 atoms, 1,024 k-points, spin-polarised, 4 steps): 15 s on 4 vCPUs (AMD EPYC).", "r²SCAN relaxation, 4 runs (spin-polarised): from 8 s (4 atoms, 17×17×17 k-mesh, 4 steps) to 55 s (8 atoms, 490 k-points, 7 steps) on 16 vCPUs, summing to 1.9 min.", "r²SCAN single point with band energies, 2 runs (4 atoms, 17×17×17 k-mesh, spin-polarised): 26 s (bands at 12 k-points) and 39 s (bands at 177 k-points) on 4 vCPUs (Intel Xeon).", "Together these used 60 vCPU-minutes."]}}